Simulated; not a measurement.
{"property": "binding of a point defect to a dislocation", "host": "SiC", "host_structure": "zinc-blende", "dislocation": "90° Shockley partial", "burgers_vector": "1/6⟨112⟩, 1.78 Å long", "line": "⟨110⟩", "glide_plane": "{111}", "core": "Si core", "form": "glide set, with the double-period reconstruction", "defect": "Cl in place of C", "series": ["Substitutes for C, and its vacancy, at the 90° Shockley partial (Si core; double period) in 3C-SiC, by defect", "Cl in place of C at the dislocations of 3C-SiC, by dislocation"], "definition": "The defect's energy in the perfect crystal less that at its best place found at the core, each over the same cell without it, so that a positive value means attraction. The defect is defined by the atoms added and removed, and may take any shape. The main value has the Fermi level at the middle of each method's own gap, and on each side the charge that HSE06 makes stable there, among those found. The cores' own bands keep their filling.", "cell": "A periodic cell of 576 atoms, 12.3 Å long along the line, has two straight dislocations of opposite sign, joined by a ribbon of intrinsic stacking fault. Each lies 15 Å from the nearest other, and the cell was strained to cancel its mean stress, except along the line. The two cores are chemically unlike. One dislocation takes the defect.", "method": "Plane-wave PAW DFT in our DFT code, at 0 K, with no vibrations or spin–orbit coupling. Every run has a cutoff of 330 eV (the middle of its fade, and below the program's default for many elements) and Gaussian smearing of 0.01 eV. r²SCAN relaxed the structures, at its own lattice. The values in HSE06 and a dielectric-dependent r²SCAN hybrid (15.3% exact exchange, which is 1/ε∞ in r²SCAN) are single points on those. Each supercell's energy follows our DFT code's search for lower electronic states, magnetic ones included. The reference is a perfect supercell of 576 atoms with the same length along the line. Forces are under 0.02 eV/Å, at the k-point (¼, ¼, ¼). Charged cells have Kumagai and Oba's correction, with r²SCAN's static permittivity (a mean of 9.8), and the two cells are aligned by the potential at the atoms farthest from the cores. A charge counts only where our own test finds its carriers bound to the defect, and not spread through the cell or along a core. A carrier that only a hybrid's own relaxation would trap is missed.", "search": "At the core the learned potential PET-MAD made 66 relaxations, from unlike sites and from random leaps. At each charge of the main search another learned potential relaxed 46 starts. DFT relaxed 16 structures: the lowest of those and some sites picked for their strain or bonding, and at other charges its own lowest and some with a bond opened. The perfect crystal was searched likewise, with 4 in DFT.", "known_errors": "This kind of calculation missed its small check against measurements. In Si, r²SCAN binds neutral O 44% and neutral B 90% more strongly than measured, and neutral Au 53% more weakly, though measurements average over sites. A weaker check of sites, mostly against images of nitride alloys, passed with 9 of 10: in eight cases in GaN, AlN and diamond (four from one experiment) r²SCAN puts the solute on the observed side of the core, as its size alone would, and in GaN it picks the dislocation that gathers more Al, but not the one that gathers more Mg. Binding energies in other hosts, and the charge levels, are unchecked. In 15 repeats, a cell with 1.8 times the atoms changed r²SCAN's binding by 0.025 eV (3%) on average, and by up to 0.08 eV (20%) for a charged dopant in GaAs. In 5, a longer line changed it by 0.016 eV (1%) on average. In 29 random cases, two searches from different seeds, one twice as wide and neither with exchanges of atoms, gave main values within 0.05 eV in 25. For a vacancy and an interstitial in SiC they differed by 0.6 and 0.7 eV (19 and 66%). In 6 cases the energy at some charge differed by over 0.1 eV, so the other charges and the levels are less sure. On 67 bindings in 14 semiconductors, r²SCAN in VASP differed by 0.024 eV (2%) on average, and at most by 0.18 eV (43%), for Cu in InP. That leaves out five in which VASP ended in another spin state, and those in which it gave no value. In 58 tests of r²SCAN, PBEsol and RPBE on small cells, these settings gave forces within 0.5% of those at 600 eV with the default cores.", "charge": {"at_the_core": 3, "in_the_perfect_crystal": 3}, "binding_energy_eV": {"r²SCAN": 1.48, "HSE06": 1.43, "dielectric-dependent r²SCAN hybrid": 1.52}, "agreement": "All find attraction. They span 0.09 eV, or 6% of their mean size.", "by_charge": {"+3": {"r²SCAN at the core": "4 Si at 2.30–2.57 Å, 0.0 μB", "r²SCAN in the perfect crystal": "4 Si at 2.29 Å, 0.0 μB", "binding_eV": {"r²SCAN": 1.48, "HSE06": 1.43}}, "+2": {"r²SCAN at the core": "4 Si at 2.28–2.67 Å, 1.0 μB", "r²SCAN in the perfect crystal": "4 Si at 2.31 Å, 1.0 μB", "binding_eV": {"r²SCAN": 1.32, "HSE06": 1.26}}, "+1": {"r²SCAN at the core": "4 Si at 2.28–2.75 Å, 0.0 μB", "r²SCAN in the perfect crystal": "4 Si at 2.32–2.33 Å, 0.0 μB", "binding_eV": {"r²SCAN": 1.13, "HSE06": 1.08}}, "0": {"r²SCAN at the core": "leaves electrons in a band", "r²SCAN in the perfect crystal": "leaves electrons in a band"}, "−1": {"r²SCAN at the core": "leaves electrons in a band", "r²SCAN in the perfect crystal": "not calculated"}}, "charge_levels": {"about": "Transitions between the charges that count, in eV above the perfect crystal's valence edge, so with no shallow, hydrogen-like ones. HSE06 has only the charges that r²SCAN makes stable in or near its gap, at the core or in the crystal. The core's are given only within the window in which the clean core stays neutral, as judged by the clean array's bands and by opening a bond to trap two carriers.", "r²SCAN": {"crystal's_gap": 1.72, "in_the_perfect_crystal": {"+3/+2": 0.97, "+2/+1": 1.29}, "window": [0.52, 1.72], "at_the_core": {"+3/+2": 1.12, "+2/+1": 1.49}, "binding_eV_with_the_Fermi_level_at_the_window's_ends": [1.48, 1.13]}, "HSE06": {"crystal's_gap": 2.23, "in_the_perfect_crystal": {"+3/+2": 1.43, "+2/+1": 1.76}, "window": [0.64, 2.23], "at_the_core": {"+3/+2": 1.59, "+2/+1": 1.94}, "binding_eV_with_the_Fermi_level_at_the_window's_ends": [1.43, 1.08]}}, "by_place": {"about": "r²SCAN's binding at each unlike place that it relaxed, with the charge +1 there and in the perfect crystal.", "columns": ["x from the core's middle (Å)", "y", "the clean site's volume (% over the crystal's)", "nearest atoms", "binding (eV)"], "rows": [[-2.1, -2.3, 11.9, "4 Si at 2.28–2.75 Å", 1.13], [0.6, -2.5, 7.6, "4 Si at 2.24–2.58 Å", 0.99], [0.4, 0.0, 0.9, "4 Si at 2.17–2.53 Å", 0.36], [-8.4, -7.6, 0.3, "4 Si at 2.32–2.34 Å", 0.0, "between the dislocations"], [2.4, 2.6, -4.4, "4 Si at 2.20–2.54 Å", -0.14]]}, "structures_in_r²SCAN": {"about": "Of the main states. Atoms are given in Å from the guest, with z along the line, and at the core y normal to {111}. The crystal's nearest neighbours are 1.89 Å apart. A Löwdin charge depends on its basis, and suits only a comparison of the two places.", "clean_core": {"period_ang": 6.16, "in_6.16_ang_of_line": {"rings_of_3_4_5_or_7_atoms": {"5": 4, "7": 8}, "atoms_without_their_four_usual_neighbours": {"Si bonded to 3 C and 1 Si": 4}}, "shortest_and_longest_bonds_ang": {"Si–C": [1.84, 2.04], "Si–Si": [2.34, 2.34]}, "least_and_greatest_bond_angle_deg": [94, 134]}, "at_the_core": {"ang_from_the_core's_middle": 3.1, "side": "away from the extra half-plane (stretched)", "clean_site's_Voronoi_volume_percent_over_the_crystal's": 11.9, "clean_site's_neighbours": {"Si": 4}, "electron's_potential_energy_at_the_clean_site_over_the_far_atoms'_eV": -0.61, "nearest_atoms": "4 Si at 2.30–2.57 Å", "ang_off_its_site": 0.05, "host_atoms_that_moved_over_0.3_bonds": 0, "Lowdin_charge_e": 0.04, "moment_added_to_the_cell_muB": 0.0, "charge_correction_eV": 0.83, "atoms": ["Cl 0.00 0.00 0.00", "Si -1.27 0.57 -1.83", "Si -1.32 0.57 1.85", "Si -0.02 -2.44 -0.01", "Si 2.49 0.63 -0.09", "C -0.14 -0.19 3.07", "C -0.14 -0.19 -3.10", "C -1.35 2.38 -1.51", "Si -0.64 3.11 0.11", "C 2.79 -0.11 1.54", "C -1.52 2.37 1.61", "C 0.90 -2.71 1.55", "C 0.90 -2.71 -1.57", "C 2.79 -0.13 -1.69", "C -1.83 -2.72 0.00", "C -2.89 -0.21 -1.56", "C -2.91 -0.23 1.54"]}, "in_the_perfect_crystal": {"nearest_atoms": "4 Si at 2.29 Å", "ang_off_its_site": 0.0, "host_atoms_that_moved_over_0.3_bonds": 0, "Lowdin_charge_e": 0.15, "moment_added_to_the_cell_muB": 0.0, "charge_correction_eV": 0.86, "atoms": ["Cl 0.00 0.00 0.00", "Si -1.08 0.77 -1.86", "Si -1.08 0.77 1.86", "Si 0.00 -2.29 0.00", "Si 2.16 0.77 0.00", "C 0.00 0.00 3.10", "C 0.00 0.00 -3.10", "C 2.69 0.00 1.56", "C 0.90 -2.54 1.56", "C 2.69 0.00 -1.56", "C 0.90 -2.54 -1.56", "C 1.79 2.54 0.00", "C -1.80 -2.54 0.00", "C -2.70 0.00 -1.55", "C -0.90 2.54 1.55", "C -2.70 0.00 1.55", "C -0.90 2.54 -1.55"]}}, "run_times": ["r²SCAN relaxation of the host alone in the dipole's cell, with a search for lower electronic states, in our DFT code (576 atoms): 19 s on one H100.", "a search of a defect's sites and shapes, with the learned potential PET-MAD, 2 runs (576 atoms): 253 to 258 s each on 16 vCPUs (AMD EPYC).", "r²SCAN relaxation of the defect in the dipole's cell, with a search for lower electronic states, in our DFT code, 16 runs (576 atoms): 20 to 51 s each on one H100.", "relaxations with a learned potential, and not DFT, 10 runs (576 atoms): 4 to 14 s each on one shared H100.", "r²SCAN relaxation of the host after the guest has left, in the dipole's cell, with a search for lower electronic states, in our DFT code, 2 runs (576 atoms): 19 to 23 s each on one H100.", "HSE06 single point of the defect in the dipole's cell, with a search for lower electronic states, in our DFT code, 3 runs (576 atoms): 29 to 42 s each on one H100.", "HSE06 single point of the host alone in the dipole's cell, with a search for lower electronic states, in our DFT code (576 atoms): 29 s on one H100.", "r²SCAN relaxation of carriers that the clean core traps, in the dipole's cell, with a search for lower electronic states, in our DFT code, 2 runs (576 atoms): 20 to 21 s each on one H100.", "HSE06 single point of carriers that the clean core traps, in the dipole's cell, with a search for lower electronic states, in our DFT code (576 atoms): 29 s on one H100.", "dielectric-dependent r²SCAN hybrid single point of the defect in the dipole's cell, with a search for lower electronic states, in our DFT code (576 atoms): 40 s on one H100.", "dielectric-dependent r²SCAN hybrid single point of the host alone in the dipole's cell, with a search for lower electronic states, in our DFT code (576 atoms): 43 s on one H100.", "r²SCAN relaxation of the host alone in the perfect supercell, with a search for lower electronic states, in our DFT code (576 atoms): 245 s on 16 vCPUs (AMD EPYC).", "r²SCAN relaxation of the defect in the perfect supercell, with a search for lower electronic states, in our DFT code, 4 runs (576 atoms): 19 to 36 s each on one H100.", "HSE06 single point of the defect in the perfect supercell, with a search for lower electronic states, in our DFT code, 3 runs (576 atoms): 30 to 31 s each on one H100.", "HSE06 single point of the host alone in the perfect supercell, with a search for lower electronic states, in our DFT code (576 atoms): 29 s on one H200.", "dielectric-dependent r²SCAN hybrid single point of the defect in the perfect supercell, with a search for lower electronic states, in our DFT code (576 atoms): 39 s on one H100.", "dielectric-dependent r²SCAN hybrid single point of the host alone in the perfect supercell, with a search for lower electronic states, in our DFT code (576 atoms): 36 s on one H200."]}